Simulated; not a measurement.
{"formula": "YIn3Br6", "space_group": "P2_1/c", "property": "relaxed structure and formation energy", "method": {"name": "r²SCAN+rVV10", "program": "dft"}, "notes": ["A learned potential took the relaxation's first steps, and DFT finished it. No distortion of lower symmetry was looked for, except any that an order of spins or orbitals brings, so the crystal may be unstable against one.", "The hull is built from a list of measured and predicted phases of these elements, in the same method. Most of those were relaxed by a learned potential and then loosely by DFT, which in a few left the potential's cell as it was.", "In our tests the cohesive energies of 22 transition metals missed by 0.4 eV per atom on average, and a compound carries its elements' errors in proportion.", "A label such as In1 counts that element's sites, in the structure's order.", "The formation energy is relative to hcp Y (ferromagnetic in r²SCAN+rVV10, unlike the real metal; the moments lower that metal by about 40 meV per Y atom), fcc In and solid Br₂.", "Our list of phases has no other structure of this formula, so none was compared.", "The gap of a halide in r²SCAN+rVV10 is typically 25 to 35% too narrow, by our tests."], "structure": {"cell": {"a": 7.279, "b": 8.685, "c": 12.313, "beta": 119.36}, "sites": [["Y", "2a", 0, 0, 0], ["In", "2d", 0.5, 0, 0.5], ["In", "4e", 0.3087, 0.0927, 0.761], ["Br", "4e", 0.0798, 0.069, 0.2408], ["Br", "4e", 0.2232, 0.7243, 0.0791], ["Br", "4e", 0.3663, 0.1559, 0.0431]], "relaxed_in": "r²SCAN+rVV10", "before_relaxation": {"source": "a calculated one from the Open Quantum Materials Database", "space_group": "P2_1/c", "cell": {"a": 7.598, "b": 8.673, "c": 13.075, "beta": 121.28}, "sites": [["Y", "2a", 0, 0, 0], ["In", "2d", 0.5, 0, 0.5], ["In", "4e", 0.3032, 0.0808, 0.775], ["Br", "4e", 0.093, 0.069, 0.2332], ["Br", "4e", 0.242, 0.7302, 0.0836], ["Br", "4e", 0.3507, 0.1641, 0.04]]}}, "values": {"formation_energy_eV_per_atom": -1.279, "energy_above_hull_meV_per_atom": 32, "cohesive_energy_eV_per_atom": 3.4, "band_gap_eV": 2.9, "gap_is_direct": false, "least_direct_gap_eV": 3.01, "density_g_per_cm3": 4.47, "volume_Å3_per_atom": 33.92, "magnetic_order": "none", "dimensions_of_bonding": 3, "is_polar": false, "nearest_neighbours_Å": {"Y–Br": 2.79, "In–Br": 3.15}, "neighbours": {"Y": "6 Br (4 at 2.79 and 2 at 2.80 Å) [YBr₆ octahedron]", "In1": "6 Br (2 at 3.21, 2 at 3.27 and 2 at 3.28 Å) [InBr₆ octahedron, angles 77 to 103°]", "In2": "7 Br at 3.15 to 3.64 Å [1 more Br at 4.23 Å]", "Br1": "1 Y at 2.79 Å and 3 In (1 at 3.15, 1 at 3.21 and 1 at 3.33 Å)", "Br2": "1 Y at 2.79 Å and 3 In (1 at 3.28, 1 at 3.38 and 1 at 3.41 Å)", "Br3": "1 Y at 2.80 Å and 4 In at 3.24 to 3.64 Å"}, "lowest_mixture_of_other_formulas": [{"formula": "YIn2Br5", "space_group": "Pnma", "share_of_atoms": 0.8, "formation_energy_eV_per_atom": -1.453, "structure_is_from": "Alexandria"}, {"formula": "InBr", "space_group": "Cmcm", "share_of_atoms": 0.2, "formation_energy_eV_per_atom": -0.741, "structure_is_from": "the Materials Project"}], "energy_above_that_mixture_meV_per_atom": 32}, "notes_on_the_results": {"notes": ["Through its 6 Br, Y shares edges with 6 In, and corners with 8 In. Through its 6 Br, In1 shares faces with 2 In, edges with 2 In, and corners with 6 Y and 4 In (In–Br–In 110 to 124°). Through its 7 Br, In2 shares a face with 1 In, edges with 3 Y and 4 In, and corners with 1 Y and 6 In.", "No moments survive from a start with parallel spins.", "The band gap is indirect, from the zone-boundary point k = (0, 0.5, 0.5) to the zone-boundary point k = (0.5, 0, 0). The least direct gap lies at the zone-boundary point k = (0.5, 0, 0). Here k is in the reciprocal axes of the conventional cell."], "on_the_method": {"known_error": "On compounds with a large volume per atom in our tests, it missed measured formation enthalpies by 0.06 eV per atom and volumes by 1.7% on average. Its competing phases and elements may have used any of our builds. Put on one zero, their energies agreed within 0.13 meV per atom in nine of ten, but about one magnetic run in fifty ended in another state."}}, "run_times": {"relaxation_and_ground_state": ["The learned potential PET-MAD, first guess at the structure, which DFT may not use (20 atoms): 12 s on 4 vCPUs (Intel Xeon).", "r²SCAN+rVV10 single point (20 atoms, 12 k-points, spin-polarised): 6 s on 16 vCPUs (AMD EPYC).", "r²SCAN+rVV10 relaxation, 2 runs (20 atoms): 9 s (12 k-points, 7 steps) and 23 s (60 k-points, 2 steps) on 16 vCPUs.", "r²SCAN+rVV10 single point with band energies, 3 runs (20 atoms, 16 k-points): from 4 s (bands at 10 k-points) to 9 s (bands at 46 k-points) on 16 vCPUs (AMD EPYC), summing to 21 s.", "Together these used 17 vCPU-minutes."]}}